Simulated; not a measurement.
{"formula": "Fe4(C2O4)(PO4)2·2H2O", "space_group": "P2_1/c", "property": "Bader charges", "method": {"name": "r²SCAN+U+rVV10 (U = 2.5 eV on Fe), with Bader's analysis of the density", "program": "our DFT code", "known_error": "In our tests on over 100 crystals, our DFT code's and VASP's mean charges of an element differed by 0.01 e in the median, and by about 0.3 e at most, in perchlorates, where our DFT code's match a calculation with all the electrons."}, "notes": ["Sites are numbered by element in the order of the structure's list, and are given only where an element's atoms differ by 0.05 e or more.", "A Bader charge is not an oxidation state: in a salt it's usually smaller, and in an alloy it also counts how the atoms share the space.", "Our own script averages the atoms' charges, and gives any maximum of the density on a bond between two like atoms of a non-metal or metalloid to those atoms.", "The remaining notes are on the crystal's structure and ground state.", "In our tests on oxides, the gap in r²SCAN with a U missed measured ones by 0.5 eV on average, and was about as often too wide as too narrow.", "r²SCAN+U+rVV10 can choose the wrong magnetic order, or give one to a crystal that really has none."], "caution": "The crystal's structure or ground state is in some doubt; see the notes after the results.", "values": {"mean_charges_e": {"Fe": 1.53, "H": 0.65, "C": 1.76, "P": 3.87, "O": -1.42}, "charges_of_unlike_sites_e": {"O1": -1.53, "O2": -1.54, "O3": -1.55, "O4": -1.27, "O5": -1.28, "O6": -1.54, "O7": -1.26}, "mean_basin_volumes_Å3": {"Fe": 10.1, "H": 1.7, "C": 4.2, "P": 2.8, "O": 14.7}}, "structure": {"cell": {"a": 7.928, "b": 4.797, "c": 15.601, "beta": 116.02}, "sites": [["Fe", "4e", 0.0762, 0.0298, 0.3624], ["Fe", "4e", 0.3931, 0.5231, 0.3047], ["H", "4e", 0.1362, 0.7593, 0.0215], ["H", "4e", 0.2932, 0.5317, 0.0379], ["C", "4e", 0.4341, 0.1246, 0.9924], ["P", "4e", 0.1886, 0.528, 0.6897], ["O", "4e", 0.0398, 0.6463, 0.5959], ["O", "4e", 0.1508, 0.6674, 0.7706], ["O", "4e", 0.1823, 0.2092, 0.693], ["O", "4e", 0.2105, 0.6691, 0.9923], ["O", "4e", 0.3342, 0.1977, 0.9069], ["O", "4e", 0.3864, 0.6351, 0.7101], ["O", "4e", 0.4373, 0.2374, 0.0652]], "relaxed_in": "r²SCAN+U+rVV10 (U = 2.5 eV on Fe)", "starting_structure": "a calculated one from the Materials Project"}, "ground_state": {"method": "r²SCAN+U+rVV10", "program": "our DFT code", "energy_above_hull_meV_per_atom": 30, "magnetic_order": "antiferromagnetic"}, "notes_on_the_results": {"notes": ["The remaining notes are on the crystal's structure and ground state.", "Learned potentials relaxed some other structures of this formula and put them higher, and DFT didn't calculate them, so one may still be lower."]}, "run_times": {"this_property": ["Our DFT code, r²SCAN+U+rVV10 single point with Bader charges (52 atoms, 80 k-points, spin-polarised): 3.8 min on 16 vCPUs (AMD EPYC)."]}}